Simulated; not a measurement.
{"formula": "YAl3(BO3)4", "space_group": "R32", "property": "relaxed structure and ground state", "method": {"name": "revPBE", "program": "dft", "in_general": "The crystal is relaxed with density functional theory in a plane-wave PAW code, using revPBE, a GGA functional, with spin. DFT starts from a learned potential's guess (PET-MAD or PET-OMat) where that lies near the starting structure, and from the starting structure too where the guess goes far. A few collinear magnetic orders are tried wherever a moment survives, and the relaxation keeps the starting symmetry unless such an order lowers it. All this is at 0 K, for perfectly ordered crystals, without zero-point energy, spin–orbit coupling, a Hubbard U or long-range dispersion forces."}, "values": {"volume_Å3_per_atom": 9.42, "density_g_per_cm3": 3.57, "formation_energy_eV_per_atom": -2.655, "band_gap_eV": 5.43, "least_direct_gap_eV": 5.5, "magnetic_order": "none"}, "structure": {"cell": {"a": 9.404, "c": 7.383}, "sites": [["Y", "3a", 0, 0, 0], ["Al", "9d", 0.4451, 0, 0], ["B", "3b", 0, 0, 0.5], ["B", "9e", 0.5562, 0, 0.5], ["O", "9e", 0.1484, 0, 0.5], ["O", "9e", 0.408, 0, 0.5], ["O", "18f", 0.0318, 0.8159, 0.1878]], "relaxed_in": "revPBE", "starting_structure": "a calculated one from the Materials Project", "before_relaxation": {"space_group": "R32", "cell": {"a": 9.365, "c": 7.312}, "sites": [["Y", "3a", 0, 0, 0], ["Al", "9d", 0.4448, 0, 0], ["B", "3b", 0, 0, 0.5], ["B", "9e", 0.5565, 0, 0.5], ["O", "9e", 0.1486, 0, 0.5], ["O", "9e", 0.4082, 0, 0.5], ["O", "18f", 0.0324, 0.8159, 0.1882]]}}, "notes_on_the_results": {"notes": ["Relaxed YAl₃(BO₃)₄: space group R32, 20 atoms in the primitive cell, 9.42 Å³ per atom, 3.57 g/cm³", "Neighbours: Y has 6 O at 2.35 Å [distorted YO₆ trigonal prism; 6 more O at 3.10 Å]. Al has 6 O (2 at 1.89, 2 at 1.95 and 2 at 1.96 Å) [AlO₆ octahedron, angles 77 to 99°]. B1 and B2 have 3 O at 1.38 to 1.40 Å. O1 and O2 have 1 B at 1.39 to 1.40 Å and 2 Al at 1.95 to 1.96 Å. O3 has 1 B at 1.38 Å, 1 Al at 1.89 Å (B–O–Al 134°) and 1 Y at 2.35 Å. The shortest Al–Al distance is 3.06 Å and Y–Al 3.70 Å.", "Formation energy: −2.655 eV per atom, from hcp Y (space group P6_3/mmc), fcc Al (space group Fm-3m), α-rhombohedral B (space group R-3m) and O₂ molecules.", "Magnetism: no moments survive from a start with parallel spins.", "Band gap (revPBE): 5.43 eV, indirect, from the zone-boundary point k = (0, 1, 0.5) to a point near k = (0.03, 0, 0.56). The least direct gap is 5.50 eV, at a point near k = (0.19, 0.05, 0.57). Here k is in the reciprocal axes of the conventional cell."]}, "run_times": {"this_calculation": ["revPBE single point, 2 runs (20 atoms): 6 s (208 k-points) and 9 s (4×4×4 k-mesh, spin-polarised) on 4 vCPUs (AMD EPYC).", "revPBE relaxation (20 atoms, 4×4×4 k-mesh, 7 steps): 21 s on 4 vCPUs (AMD EPYC).", "revPBE single point with band energies, 3 runs (20 atoms, 4×4×4 k-mesh): from 8 s (bands at 24 k-points) to 14 s (bands at 64 k-points) on 4 vCPUs (AMD EPYC), summing to 32 s.", "Together these used 4.5 vCPU-minutes."]}}